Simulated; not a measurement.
{"formula": "MnSnF6", "space_group": "R-3", "property": "magnetic ordering temperature, exchange couplings and magnons", "method": {"name": "r²SCAN+U (U = 1.7 eV on Mn) fit to collinear orders' energies, with a classical Monte Carlo", "program": "The DFT code and UppASD 6.0.2", "known_error": "On oxides and fluorides with a U it was mostly too low, and came within a quarter of the measured ordering temperature for 7 of 9 in our first test but only 1 of 11 in a second, where it gave 0.1 to 2 times the measured one, and it was far too high for a ferromagnetic iodide."}, "notes": ["These values belong to the calculated collinear order, which may well not be the real one, and another order would have others.", "The couplings are from the energies of collinear orders, with the relaxed crystal held. 18 runs were made, in cells of up to 32 atoms. The k-meshes have 24 to 60 points.", "The model leaves out anisotropy, which can hold a collinear order against a small gain.", "The Curie–Weiss temperature is much rougher than an ordering temperature, and can have the wrong sign where couplings compete.", "A coupling's neighbours are the number of such pairs that an atom of its first site has, on average.", "With the same couplings, quantum spins S would have mean-field and Curie–Weiss temperatures (S + 1)/S times as large as these classical ones.", "With a U the couplings and magnons may still be too strong. Classical spins order too low, which can hide that in the temperature.", "The values leave out spin–orbit coupling.", "The remaining notes are on the crystal's structure and ground state.", "In our tests on five chlorides and bromides, the gap in r²SCAN with a U was up to 1.5 eV too narrow. We have tested no fluoride, whose gap may be several eV too narrow.", "r²SCAN+U can choose the wrong magnetic order, or give one to a crystal that really has none."], "caution": "Some of these results are doubtful; see the notes after them.", "structure": {"cell": {"a": 5.292, "c": 14.322}, "sites": [["Mn", "3a", 0, 0, 0], ["Sn", "3b", 0, 0, 0.5], ["F", "18f", 0.0119, 0.3845, 0.2468]], "relaxed_in": "r²SCAN+U (U = 1.7 eV on Mn)", "starting_structure": "a calculated one from the Open Quantum Materials Database"}, "values": {"neel_temperature_K": null, "mean_field_temperature_K": null, "curie_weiss_temperature_K": -16, "model_keeps_the_order": false, "magnon_bandwidth_meV": null, "mean_spins_with_what_they_induce_μB": {"Mn": 5.0}, "chief_couplings": [{"pair": "Mn–Mn", "distance_Å": 5.29, "neighbours": 6, "spins": "67% opposed", "J_meV": -0.28}, {"pair": "Mn–Mn", "distance_Å": 5.67, "neighbours": 6, "spins": "67% opposed", "J_meV": -0.44}, {"pair": "Mn–Mn", "distance_Å": 7.75, "neighbours": 6, "spins": "parallel", "J_meV": 0.01}]}, "ground_state": {"method": "r²SCAN+U", "program": "dft", "energy_above_hull_meV_per_atom": 0, "magnetic_order": "antiferromagnetic"}, "notes_on_the_results": {"notes": ["They are fitted to E = −Σ J e·e over pairs of unit vectors, so a positive J favours parallel spins. There are 6 couplings, out to 9.4 Å, which take in those of longer bonds. Of the couplings, 3 are too small to tell from none, and taken as none. The fit misses the energies by 0.00 meV per spin, where those energies span 2.9 meV per spin.", "All of one atom's couplings add up to: Mn +1.48 meV. In such a sum each counts as positive where it favours this order. In the model, parallel spins lie 2.9 meV per spin above this order, with the structure held.", "Cooled in UppASD, the model ends in a spiral or canted state, 0.03 meV per spin below this order. That gain is 3.4% of the cooled state's energy. In that state the Mn–Mn pairs at 5.67 Å that are parallel in this order have a mean cosine of −0.81, and the Mn–Mn pairs at 5.67 Å that are opposed in this order have a mean cosine of −0.32.", "In a classical Monte Carlo (UppASD) the cooled state orders at 1.9 K, against 5.9 K in mean field. Since that state isn't the collinear order that was calculated, neither of its temperatures is given as a value.", "The remaining notes are on the crystal's structure and ground state.", "The crystal's relaxation began in space group P-1 with 8 atoms in the primitive cell, and ended within 0.03 Å of the higher symmetry of space group R-3."]}, "run_times": {"this_property": ["r²SCAN+U single point, 18 runs (spin-polarised): from 6 s (16 atoms, 60 k-points) to 25 s (32 atoms, 24 k-points) on 16 vCPUs (Intel Xeon), summing to 4.5 min.", "UppASD, classical Heisenberg Monte Carlo temperature scan with the model's ground state (2 spins and 18 couplings per cell, supercells of some thousands of spins): 51 s on 16 vCPUs (AMD EPYC).", "Together these used 85 vCPU-minutes."]}}